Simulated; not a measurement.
{"formula": "Ce7Rh3", "space_group": "P6_3mc", "property": "phonon-limited electrical resistivity", "method": {"name": "An attempt at harmonic phonons and their coupling to the electrons by linear response in r²SCAN, without spin–orbit coupling, and then at the Boltzmann equation, whose result our own script scales to the converged plasma energy", "program": "dft", "known_error": "In our tests it gave 0.35 to 1.6 times the measured resistivities of 37 compounds, and typically 0.85 times, but no crystal in those tests has f electrons among its bands."}, "notes": ["The DFT code relaxed the crystal again in r²SCAN, where its volume is 9.3% smaller, its cell's proportions change by 4% and its atoms move by up to 0.42 Å. Linear response gave its harmonic phonons and their coupling to the electrons, on a mesh that stands for a supercell 12 Å wide. The electrons' smearing of 0.4 eV, with which the phonons were calculated, can hide a weak charge-density wave. For the sums over the Fermi surface, the phonons and their coupling were interpolated onto a much denser mesh.", "r²SCAN treats the f electrons of Ce as ordinary band electrons, which is wrong where they are nearly localised. Their repulsion, which is left out, makes them heavier and scatters the carriers, so the real resistivity may be several times higher. Spin–orbit coupling is left out, which may matter with Ce.", "The remaining notes are on the crystal's structure and ground state.", "r²SCAN leaves the 4f electron of trivalent Ce at the Fermi level, which can make an insulator a metal. A partly filled 4f shell has several states in r²SCAN, and a calculation can end in one that is up to 0.1 eV per atom above the lowest.", "r²SCAN can give a metal moments that are too large, or that the real one lacks, and can choose the wrong order."], "values": {"resistivity_300K_microohm_cm": null}, "structure": {"cell": {"a": 9.817, "c": 6.454}, "sites": [["Ce", "2b", "1/3", "2/3", 0], ["Ce", "6c", 0.1252, 0.8748, 0.242], ["Ce", "6c", 0.4637, 0.5363, 0.5252], ["Rh", "6c", 0.1866, 0.8134, 0.7651]], "relaxed_in": "r²SCAN", "starting_structure": "a calculated one from the Materials Project"}, "ground_state": {"method": "r²SCAN", "program": "dft", "energy_above_hull_meV_per_atom": 0, "magnetic_order": "ferromagnetic"}, "notes_on_the_results": {"notes": ["No value is given. The ground state has moments, which a run in PBEsol didn't keep, and this calculation is of the crystal without them.", "r²SCAN relaxes it to a rather different crystal. It is a semimetal or a poor metal, with a plasma energy of 1.4 eV in r²SCAN, whose few carriers depend too much on the functional and the mesh. Its electrons' mean free path would be only a few atomic spacings, where the Boltzmann equation fails. The run's numbers follow all the same. They may be far off.", "By the Boltzmann equation, phonons give a perfect crystal 579 μΩ cm at 300 K, as the inverse of its mean conductivity. It is 909 in the plane of a and b, and 336 along c.", "Carriers, in r²SCAN: a plasma energy of 1.41 eV, 2.28 states per eV per atom at the Fermi level, and a root mean square speed of 0.09 × 10⁶ m/s. The plasma energy is a root mean square over directions. It is 1.02 in the plane of a and b, and 1.96 along c.", "Scattering: λ = 1.26, and λ_tr = 1.27 with each collision counted by how much it turns the current. Half of λ_tr comes from phonons under 5.6 meV. The lifetime, by Drude's formula, is 4.27 fs.", "In μΩ cm, the resistivity is 1207 λ_tr over the square of the plasma energy in eV, times 0.99 for how fully 300 K excites the phonons, and times 0.75 for the rest: the current favours the states that scatter least, and the bands change within kT of the Fermi level. With only the temperature and the phonons' excitation changed, as in Ziman's formula, it rises by 0.337% per K at 300 K, and falls to 137 μΩ cm at 77 K, where that formula errs high. Half of the resistivity at 77 K comes from phonons under 5.4 meV.", "The mean free path, weighted by the current, is 0.523 nm. That is so short that a real crystal's resistivity would begin to saturate, below this value. A square wire 8 nm wide along c, the best of three directions at right angles, would have 347 μΩ cm, if its walls scatter every electron diffusely. Wires in other directions may differ: in our two tests on cubic metals, they gave up to 7% more in NiAl, and about twice as much in ReO₃.", "By Drude's formula, the resistivity is scaled from the plasma energy on the Fermi surface's mesh to the converged one. The mean free path isn't scaled, and its change with the mesh isn't given. With an eighth of the points on the mesh for the Fermi surface, the resistivity comes out within 1%, and the wire's differs by 1%. The density of states on the mesh for the Fermi surface is 8% above the converged one, so λ is probably about as much too high. The figure that is given for the states at the Fermi level is the converged one, and not the mesh's. The phonons' own mesh wasn't refined."]}, "run_times": {"this_property": ["r²SCAN single point (20 atoms, 36 k-points): 30 s on 4 vCPUs (Intel Xeon).", "r²SCAN single point (20 atoms, 200 k-points): 12 s on 16 vCPUs (AMD EPYC).", "r²SCAN relaxation (20 atoms, 96 k-points, 8 steps): 25 s on 16 vCPUs (AMD EPYC).", "r²SCAN DFPT electron–phonon coupling with its ground state, Boltzmann resistivity and Eliashberg equations (20 atoms, 6×6×6 k-mesh, 2×2×2 q-mesh, 14×14×14 fine k- and q-mesh): 2.0 h on 60 vCPUs (Intel Xeon).", "Together these used 119 vCPU-hours."]}}